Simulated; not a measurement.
{"formula": "RbNaThBr6", "space_group": "P-31c", "property": "orbital make-up of the electronic states", "method": {"name": "r²SCAN+rVV10, with Löwdin's projections of the states", "program": "our DFT code", "known_error": "In our tests on 61 crystals, our DFT code and VASP agreed within 0.05 eV on a centre and 1 point on a share nine times in ten, but another choice of orbitals often changes a share by 10 to 60% of itself, and typically moves a centre by 0.1 eV, or by 0.3 for an early metal's d and 0.7 for a metal's p."}, "notes": ["Our DFT code projects the states on free atoms' orbitals, made orthogonal by Löwdin's method, and our own script averages over energy, so counts and shares are approximate.", "A shell's centre is the mean energy of the middle 80% of its filled states, over all its element's atoms, and its marks are the means around their 10% and 90% points. Its count includes its share of the bonds, so a formally empty shell has one too.", "Energies are from the valence-band top, and states are counted down to −12 eV, or −17 for Rb 4p, Th 6d and Br 4p. A shell may have gaps between its marks, so its centre is a mean and needn't be a level. Weight in a distant band can pull a mark far out, and the centre too.", "The shares of the highest filled and the lowest empty state are means over any states that are degenerate with them. Those within 0.3 eV can differ, since a flatter band nearby can outweigh that state.", "In reality the 5f states of Th are much changed by spin–orbit coupling and by correlation, which are left out, so their figures are only a rough guide.", "The rest of the states lies in shells that aren't named, such as most elements' outer s, or in no orbital, as between the atoms. Most metals' empty p shells aren't projected on, so their neighbours' counts and shares take in part of that weight.", "The d shell of Th is wide enough to take in part of the neighbours' states, so its weight in the filled states can be too high.", "The f shell of Th is empty in the free atom, so its count is mixed in from other states, and its weight in the filled states depends much on the projection.", "r²SCAN puts the empty f levels of Th too low, so their share of the lowest empty states can be too high.", "These states are calculated without spin–orbit coupling, which would split Br 4p, Rb 4p, Th 5f and Th 6d.", "The remaining notes are on the crystal's structure and ground state.", "The gap of a halide in r²SCAN+rVV10 is typically 25 to 35% too narrow, by our tests.", "With spin–orbit coupling a gap in r²SCAN+rVV10 is usually too narrow, so it needn't be nearer the real one than the gap without."], "values": {"filled_shells": {"Rb 4p": {"electrons_per_atom": 6.0, "centre_eV": -8.66, "lower_mark_eV": -8.7, "upper_mark_eV": -8.6}, "Th 6d": {"electrons_per_atom": 2.1, "centre_eV": null, "lower_mark_eV": null, "upper_mark_eV": -1.0}, "Th 5f": {"electrons_per_atom": 0.6, "centre_eV": -0.52, "lower_mark_eV": -1.0, "upper_mark_eV": -0.3}, "Br 4p": {"electrons_per_atom": 5.5, "centre_eV": -0.82, "lower_mark_eV": -1.8, "upper_mark_eV": -0.1}}, "shares_within_0.3_eV_of_the_valence_band_top_percent": {"Br 4p": 98, "Th 5f": 1, "the rest": 1}, "shares_within_0.3_eV_of_the_conduction_band_bottom_percent": {"Th 5f": 95, "Br 4p": 3, "Th 6d": 1, "the rest": 2}, "shares_of_the_highest_filled_state_percent": {"Br 4p": 99}, "shares_of_the_lowest_empty_state_percent": {"Th 5f": 98, "the rest": 1}}, "structure": {"cell": {"a": 7.519, "c": 14.099}, "sites": [["Rb", "2b", 0, 0, 0], ["Na", "2c", "1/3", "2/3", 0.25], ["Th", "2d", "2/3", "1/3", 0.25], ["Br", "12i", 0.0092, 0.3774, 0.6327]], "relaxed_in": "r²SCAN+rVV10", "starting_structure": "a calculated one from the Alexandria database"}, "ground_state": {"method": "r²SCAN+rVV10", "program": "our DFT code", "energy_above_hull_meV_per_atom": 39, "magnetic_order": "none"}, "notes_on_the_results": {"notes": ["Part of Th 6d lies far down, among the s bands, which pull its lower mark down to −13.1 eV, and can pull its centre too, which comes out at −2.79 eV, so neither is given as a value.", "The highest energy at which Rb 4p holds most of the states is −8.63 eV, and the next band begins 6.55 eV above that."]}, "run_times": {"this_property": ["Our DFT code, r²SCAN+rVV10 single point with density of states (18 atoms, 48 k-points, 324-point k-mesh for the density of states): 48 s on 16 vCPUs (Intel Xeon)."]}}